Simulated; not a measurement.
{"formula": "SrGaTaO5", "space_group": "C2/c", "property": "point defect", "of": {"defect": "Ti on Ta's site"}, "method": {"name": "r²SCAN supercell at one k-point, searched from several starting structures in PBEsol, relaxed in VASP, given its energies by single points in our DFT code, corrected for its size, and set against HSE06's band edges", "program": "VASP 6.6.1 for the supercells' structures, with our DFT code for their energies, our DFT code for the band edges and the permittivity, and pydefect 0.10.1 for the correction", "known_error": "Twenty-four acceptors' levels were 0.26 eV from measured ones on average, and mostly too deep; formation energies were 0.5 eV off for Schottky and Frenkel pairs, nearly all in halides, and a like calculation of neutral oxygen vacancies was 0.8 eV off. All those tests but the oxygen vacancies' had VASP's energies for the supercells, and not our DFT code's. The cells weren't relaxed again in our DFT code, which would usually change the energies only slightly. A capture's relaxation and emission peak are more sensitive to that."}, "notes": ["Charges from +3 to −2 were calculated, in a supercell of 80 atoms whose images lie 10.5 Å apart. There, at one mean-value k-point, away from Γ, VASP relaxed 17 defect structures with PBEsol, and then, with r²SCAN, the best at each charge that the defect held. A relaxation stops, often at its first step in the second functional, once it is predicted to gain under 4 meV more in the first or 8 meV in the second, and that gain is counted. One that runs out of steps may have up to 50 meV left. The size correction (after Kumagai and Oba) uses a static permittivity of 13 to 38 by axis.", "The remaining notes are on the crystal's structure and ground state.", "In a wide-gap oxide of Ti, V, Nb, Ta, Mo or W, the gap in r²SCAN is typically 0 to 15% below the measured edge of absorption, by our tests."], "caution": "Some of these results are doubtful; see the notes after them.", "structure": {"cell": {"a": 6.912, "b": 9.239, "c": 7.482, "beta": 113.98}, "sites": [["Sr", "4e", 0, 0.3301, 0.25], ["Ga", "4e", 0, 0.6864, 0.25], ["Ta", "4a", 0, 0, 0], ["O", "4e", 0, 0.062, 0.25], ["O", "8f", 0.0961, 0.2008, 0.5999], ["O", "8f", 0.2003, 0.4402, 0.9129]], "relaxed_in": "r²SCAN", "starting_structure": "a calculated one from the Alexandria database"}, "values": {"host_band_gap_eV": 5.22, "stable_charges": [2, 1, -1, -2], "transition_levels": [{"charges": "+2/+1", "above_valence_band_eV": null, "below_conduction_band_eV": null}, {"charges": "+1/-1", "above_valence_band_eV": 1.28, "below_conduction_band_eV": 3.94}, {"charges": "-1/-2", "above_valence_band_eV": 5.09, "below_conduction_band_eV": 0.13}], "formation_energy_with_fermi_level_at_valence_band_top_eV": {"+2": null, "+1": null, "0": 1.98, "-1": 3.12, "-2": 8.21}, "formation_energy_with_fermi_level_in_mid_gap_eV": 0.51, "growth_for_these_energies": {"favours_the_defect": "most", "chemical_potentials_from_elements_at_0_K_eV": {"Ti": -8.14, "Ta": -8.68}, "in_equilibrium_with": ["O₂ gas at 1000 K and 1 bar", "solid Ga₂O₃ from the Materials Project", "solid SrTiO₃ from the Materials Project"]}, "unpaired_electrons": {"+2": null, "+1": null, "-1": 0, "-2": 1}, "capture_of_a_carrier": {"charge_before": 0, "captures": "electron", "zero_phonon_line_eV": 4.09, "relaxation_energy_eV": 1.24, "mean_phonon_energy_meV": 58, "huang_rhys_factor": 21.4, "classical_barrier_to_nonradiative_capture_eV": 1.65, "emission_peak_if_radiative_eV": 2.85, "emission_width_at_300_K_eV": 0.7}}, "ground_state": {"method": "r²SCAN", "program": "our DFT code", "energy_above_hull_meV_per_atom": 0, "magnetic_order": "none"}, "notes_on_the_results": {"notes": ["Aligned by the mean electrostatic potential, HSE06's valence-band top lies 0.74 eV below r²SCAN's, and its conduction-band bottom 0.34 eV above r²SCAN's, whose gap is 4.14 eV with the supercell's settings. These values leave out spin–orbit coupling, which narrows the ground state's gap by 0.05 eV. Unless it is said below, a deep level stays put while those edges move, so its depth changes by that edge's shift.", "The formation energies and levels are from single points in our DFT code with r²SCAN, at the same k-point, on the structures that VASP relaxed: the perfect cell's and the defect's at charges of +2, +1, 0, −1 and −2. The elements' energies are our DFT code's too, as the chemical potentials are. The structures, the spins, the orbitals that decide which states count and the relaxation that follows a capture are VASP's. So are r²SCAN's own gap and band edges above. Any other structure's energy is VASP's, plus the two codes' difference at the nearest of those charges.", "The level (+1/−1) takes more than one electron at once (negative U), and there the charge 0 lies 0.15 eV higher.", "At a charge of −1, it has 6 O at 1.93 to 2.00 Å, where Ta had 6 O at 1.96 to 2.01 Å. At a charge of −2, with one unpaired electron and 67% of the atoms' spin on one Ti, it has 6 O at 1.98 to 2.04 Å, where Ta had 6 O at 1.96 to 2.01 Å. At a charge of +1, it has 6 O at 1.83 to 2.08 Å, where Ta had 6 O at 1.96 to 2.01 Å, and lies 0.3 Å off the site, and one O atom has moved 1.0 Å off its site, and two O have formed a bond of 1.50 Å. At a charge of +2, with one unpaired electron and 88% of the atoms' spin on two O, it has 5 O at 1.78 to 2.15 Å, where Ta had 6 O at 1.96 to 2.01 Å (of which 1 O is now 2.22 Å away), and lies 0.4 Å off the site, and one O atom has moved 1.2 Å off its site, and two O have formed a bond of 1.35 Å.", "At a charge of 0 the defect can capture an electron from the conduction-band bottom, which frees 4.09 eV. The atoms then move, by 3.0 amu^½ Å in mass-weighted distance, and give 1.24 eV to phonons, so the emission peaks at 2.85 eV. Of that relaxation, 0.40 eV is the correction for the cell's size, mostly for the ions' polarisation beyond it. The motion and its forces are only those within the cell. By the forces that set off that motion, the phonons' mean energy is 58 meV, and so the Huang–Rhys factor is 21. That makes the band 0.63 eV wide at half its height in the cold, and 0.70 eV at 300 K. The two states' parabolas cross 1.6 eV up, which is the classical barrier to capture without light. Any error in HSE06's gap passes into these energies. This capture is at the level (0/−1), 1.13 eV above the valence-band top and 4.09 eV below the conduction-band bottom. That isn't among the levels above, since the state at a charge of 0 misses being stable by 0.15 eV where it comes nearest. In that state, with one unpaired electron and 78% of the atoms' spin on two O, it has 6 O at 1.88 to 2.04 Å, where Ta had 6 O at 1.96 to 2.01 Å. Stiff modes rule the phonons' mean energy, so the Huang–Rhys factor is a lower bound. This isn't the light of a transition within Ti's own d or f shells, which wasn't calculated. In our tests in GaN, this method's emission peaks were 0.15 to 0.9 eV too low.", "Where Ti has a partly filled d or f shell, its levels are less sure, since r²SCAN misplaces such a shell. That near the conduction-band bottom, and at so high a charge, (−1/−2) may not lie in the gap at all, given the error of the correction for the cell's size.", "O₂ is taken as no richer than at 1000 K and 1 bar, and all else is at 0 K. With the Fermi level near enough to the valence-band top, or less than 2.11 eV below the conduction-band bottom, its energy is below zero, so it would form until it had pushed the Fermi level back.", "The level (−1/−2) lies inside r²SCAN's own conduction band, and would leave the gap if it moved with that edge to HSE06's. This Ti has no valence electron left to give once the defect's charge is −1, so at +1 the further holes are on the host's atoms. Only the nearest neighbours are listed, so longer bonds may be left out. In such a compound of Ta, HSE06's gap may be too wide as well as too narrow, and the levels' depths err with it. The edges' error also passes into the formation energies of charged states, and of those with a shallow or localised carrier.", "With two or more holes, this defect may have a lower structure than the search found, since two O atoms can then bond, and not every pair was tried. So the values that this is likeliest to change aren't given, and the others are for the structures that were found."]}, "run_times": {"this_property": ["Our DFT code, r²SCAN single point (16 atoms, 45 k-points): 3 s on 4 vCPUs (AMD EPYC 9R05).", "Our DFT code, HSE06 single point with band energies (16 atoms, 24 k-points, bands at 1 k-point): 41 s on 16 vCPUs (AMD EPYC).", "Our DFT code, r²SCAN single point with band energies (16 atoms, 100 k-points, bands at 4 k-points): 12 s on 4 vCPUs (Intel Xeon 6975P-C).", "Our DFT code, r²SCAN DFPT Γ-point phonons, permittivity and Born charges with their ground state (16 atoms, 45 k-points, further k-points of its own for the field's response): 27 s on 16 vCPUs (AMD EPYC).", "pydefect, finite-size charge corrections, 21 runs: 2 to 3 s each on 4 vCPUs, summing to 51 s.", "Our DFT code, r²SCAN single point, 6 runs (80 atoms, 1 k-point): from 31 s to 89 s (spin-polarised, charged cell) on 4 vCPUs (Intel Xeon), summing to 5.3 min.", "Its runs, timed or not, include those on the perfect crystal, and any on an element, but not those behind its hull of competing phases."]}}